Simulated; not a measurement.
{"formula": "NaYbSe2", "space_group": "R-3m", "property": "electric field gradients and quadrupole couplings", "method": {"name": "r²SCAN", "program": "dft", "known_error": "In our tests on 74 crystals, none a known magnet or with a U, 83 quadrupole couplings lay typically 10% from the measured ones, but small ones can be far off, and in four salts with nearly degenerate d orbitals Fe's Mössbauer splittings were mostly 1.6 to 3 times too large."}, "notes": ["The gradients are for atoms at rest. Vzz is the tensor's principal value of largest size. A coupling is the size of eQVzz/h, for the isotope's tabulated quadrupole moment Q (Stone, IAEA, INDC(NDS)-0833, 2021).", "Spin–orbit coupling is left out, which can move the gradients at and beside Yb. In our tests it moved some heavy elements' by next to nothing, and Bi's in Bi₂Se₃ by over half.", "The gradients are those of the magnetic state, whose order, uneven filling of the orbitals or slight distortion can give a site a gradient or an asymmetry that the structure's symmetry forbids. Where it makes a site's atoms differ, the largest is given. An NQR line leaves out the hyperfine field of that order, which would split it.", "The remaining notes are on the crystal's structure and ground state.", "r²SCAN binds trivalent Yb too weakly, by about 0.6 eV for each Yb atom beyond its usual error, and divalent YbCl₂ by 0.4, in our tests against measurement. It also puts Yb's filled 4f levels too high, which narrows the gap of a compound of divalent Yb or closes it.", "r²SCAN can give a metal moments that are too large, or that the real one lacks, and can choose the wrong order."], "caution": "Some of these results are doubtful; see the notes after them.", "values": {"sites": {"Na": {"Vzz_1e21_V_per_m2": -0.14, "asymmetry": 0.04, "Vzz_axis": "along c", "isotope": "23Na", "quadrupole_coupling_size_MHz": 0.342, "highest_NQR_line_MHz": 0.171}, "Yb": {"Vzz_1e21_V_per_m2": null}, "Se": {"Vzz_1e21_V_per_m2": 2.36, "asymmetry": 0.08}}}, "structure": {"cell": {"a": 4.118, "c": 20.473}, "sites": [["Na", "3a", 0, 0, 0], ["Yb", "3b", 0, 0, 0.5], ["Se", "6c", 0, 0, 0.2427]], "relaxed_in": "r²SCAN", "starting_structure": "a measured one from the Crystallography Open Database"}, "ground_state": {"method": "r²SCAN", "program": "dft", "energy_above_hull_meV_per_atom": 11, "magnetic_order": "antiferromagnetic"}, "notes_on_the_results": {"notes": ["In 10²¹ V/m², Vzz comes out as +0.48 (asymmetry 0.10) at Yb. That isn't given as a value, since the f shell may be partly filled, and this calculation can't be relied on for which of its orbitals are filled.", "At Se, a coarser mesh of k-points may change the gradient by up to a quarter, or by 0.04 × 10²¹ V/m² where it is small.", "The remaining notes are on the crystal's structure and ground state.", "Learned potentials relaxed some other structures of this formula and put them higher, and DFT didn't calculate them, so one may still be lower.", "With an open 4f shell on Yb, the crystal may really have a gap: in our tests r²SCAN left none in NaYbS₂, to which HSE06 gave 2.2 eV."]}, "run_times": {"this_property": ["r²SCAN single point with electric field gradients, 2 runs (8 atoms, spin-polarised): 85 s (972 k-points) and 2.6 min (2,000 k-points) on 16 vCPUs (AMD EPYC)."]}}